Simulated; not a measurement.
{"formula": "BN", "space_group": "F-43m", "property": "band gap's change with temperature", "method": {"name": "the non-adiabatic theory of Allen, Heine and Cardona, with r²SCAN's electrons and harmonic phonons from displaced atoms in a supercell, and a learned potential's thermal expansion", "program": "VASP 6.6.1, with our DFT code for the Born charges, the electronic permittivity and the expansion's effect on the gap; UPET 0.3.1 for the learned potentials; phonopy 4.13.0 to test the phonons; and our own scripts for the force constants, the longest polar waves, Fröhlich's estimate and the expansion", "known_error": "In our tests on tetrahedral group IV, III–V and II–VI semiconductors, 12 slopes near 300 K were typically 12% off measurement, mostly too gentle, and 15 zero-point shifts 40% off (most against the values in Miglio et al., arXiv:2011.12765), mostly too large in size, but other crystals may err far more: in LiH the method missed nearly all of the gap's measured fall from 0 to 300 K."}, "notes": ["Each shift, and each change of the cell, is from the static crystal, whose atoms are at rest. A band edge's shift is positive upward in energy. The edges' wave vectors are the ground state's, and a real or warm crystal may order its valleys otherwise. Excitons, spin–orbit coupling and the phonons' anharmonicity are left out.", "The thermal expansion is by the quasi-harmonic approximation to first order, in the learned potential PET-OMAD, on a structure that the potential relaxed and DFT didn't. Its strains are put on the cell that is given, and DFT gives their effect on the gap.", "Such potentials' expansions are typically 10 to 20% off measurement, and sometimes far more.", "The phonons were calculated in one supercell, of 128 atoms and with one wave vector for its electrons, and interpolated to a mesh of 44×44×44, with a correction for longer polar waves.", "The interpolation has the atoms' dipoles but not their quadrupoles, which overstates the piezoelectric coupling to sound, and can steepen the gap's fall by a few hundredths of a meV/K.", "Fröhlich's binding, αħω, is what the field of the polar phonons alone would give a carrier at its band edge, and is only for comparison. Its mass is the square of the mean of √m over directions and over the edge's bands, a polar phonon's energy from the edge.", "The gap at 300 K is the ground state's gap plus the shift, so it has that gap's error.", "The remaining notes are on the crystal's structure and ground state.", "The measured crystal that matches it was made under high pressure, and may be only metastable at normal pressure.", "A real form can lie above another if it is made at high pressure or temperature. DFT can also misrank two forms, as r²SCAN puts rutile above anatase, and hcp Co above bcc.", "The gap in r²SCAN is typically 20 to 30% too narrow, by our tests."], "structure": {"cell": {"a": 3.61}, "sites": [["B", "4a", 0, 0, 0], ["N", "4c", 0.25, 0.25, 0.25]], "relaxed_in": "r²SCAN", "starting_structure": "a measured one from the Crystallography Open Database"}, "values": {"slope_at_300_K_meV_per_K": -0.12, "zero_point_shift_meV": -436, "shift_at_300_K_meV": -447, "change_from_0_to_300_K_meV": -11, "band_gap_at_300_K_in_r²SCAN_eV": 4.56, "by_vibrations_at_a_fixed_lattice": {"slope_at_300_K_meV_per_K": -0.12, "zero_point_shift_meV": -420, "shift_at_300_K_meV": -431}, "by_thermal_expansion": {"slope_at_300_K_meV_per_K": -0.01, "zero_point_shift_meV": -16, "shift_at_300_K_meV": -16}, "valence_edge_at_a_fixed_lattice": {"at": "Γ", "slope_at_300_K_meV_per_K": 0.05, "zero_point_shift_meV": 209, "shift_at_300_K_meV": 214}, "conduction_edge_at_a_fixed_lattice": {"at": "X", "slope_at_300_K_meV_per_K": -0.07, "zero_point_shift_meV": -211, "shift_at_300_K_meV": -217}, "frohlich_coupling": {"hole": 0.64, "electron": 0.47}, "frohlich_binding_meV": {"hole": 104, "electron": 75}, "frohlich_mass_m_e": {"hole": 0.77, "electron": 0.4}, "mean_electronic_permittivity": 4.5, "mean_static_permittivity": 6.9, "mean_polar_phonon_meV": 162, "mean_phonon_meV": 107, "rms_displacement_along_one_axis_pm": {"B": {"0 K": 4.4, "300 K": 4.8}, "N": {"0 K": 4.0, "300 K": 4.4}}, "volume_change_in_a_learned_potential_percent": {"0 K": 1.19, "300 K": 1.24}}, "measured": ["The measured band gap is 6.36 eV, at an unstated temperature, taken here to be of the form with space group F-43m (quoted by Jana and Śmiga, arXiv:2611.38481, 2026).", "A measured gap includes the effects of vibrations and of spin–orbit coupling, which usually narrow it, and an optical one is lower again by the exciton's binding. Where the gap is indirect, a value that isn't said to be direct or indirect may be the lowest direct gap.", "Measured: band gap 6.5 eV (cubic, 300 K).", "Measured: band gap 6.0 eV (cubic (zincblende), indirect).", "Measured: band gap 6.36 eV (cubic).", "Measured: electronic permittivity 4.5.", "Measured: electronic permittivity 4.5 (zincblende).", "Measured: static permittivity 7.1 (cubic, 300 K, IR reflectivity).", "Measured: static permittivity 7.1 (300 K, infrared reflectivity)."], "ground_state": {"method": "r²SCAN", "program": "our DFT code", "energy_above_hull_meV_per_atom": 59, "band_gap_eV": 5.0, "magnetic_order": "none"}, "notes_on_the_results": {"notes": ["A second learned potential, PET-MAD, gives its own expansion, likewise of a structure that it relaxed, which moves the gap by −16 meV at 0 K and −16 meV at 300 K, with a slope of −0.007 meV/K.", "Halving that mesh moves the shifts at 0 and 300 K by 1 and 1 meV, and the slope by 0.01 meV/K.", "In VASP's runs for the vibrations, the gap between the wave vectors of the ground state's edges is 4.97 eV before any shift.", "The remaining notes are on the crystal's structure and ground state.", "The crystal lies 59 meV per atom above another structure of this formula, a measured one (COD 9008997) in space group P6_3/mmc, whose strongest bonds, judged by their lengths, form layers."]}, "run_times": {"this_property": ["Our DFT code, r²SCAN single point, 8 runs (2 atoms): from 1 s to 3 s (both of those: 15×15×15 k-mesh) on 4 vCPUs, summing to 11 s.", "Our DFT code, r²SCAN DFPT permittivity and Born charges with their ground state (2 atoms, 9×9×9 k-mesh, 10×10×10 k-mesh for the field's response in a reduced basis): 6 s on 4 vCPUs (Intel Xeon).", "The learned potential PET-OMAD, relaxation, and quasi-harmonic phonons in supercells (2-atom unit cell): 30 s on 4 vCPUs (AMD EPYC).", "Our DFT code, r²SCAN single point with band energies, 8 runs (2 atoms, 9×9×9 k-mesh): from 1 s (bands at 69 k-points) to 1 s (bands at 7 k-points) on 4 vCPUs (Intel Xeon), summing to 8 s.", "The learned potential PET-MAD, relaxation, and quasi-harmonic phonons in supercells (2-atom unit cell): 32 s on 4 vCPUs (AMD EPYC)."]}}